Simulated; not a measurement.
{"formula": "AlNbO4", "space_group": "C2/m", "property": "a calculation that gave no result", "of": {"calculation": "a search for hops in a learned potential", "settings": {"ion": "O", "by": "interstitial"}}, "method": {"name": "a search for hops in a learned potential, for the crystal as relaxed in r²SCAN", "program": "UPET 0.3.1, and the DFT code"}, "notes": ["The remaining notes are on the crystal's structure and ground state.", "In a wide-gap oxide of Ti, V, Nb, Ta, Mo or W, the gap in r²SCAN is typically 0 to 15% below the measured edge of absorption, by our tests."], "caution": "Some of these results are doubtful; see the notes after them.", "structure": {"cell": {"a": 12.135, "b": 3.766, "c": 6.482, "beta": 107.77}, "sites": [["Al", "4i", 0.2021, 0, 0.3235], ["Nb", "4i", 0.1047, 0, 0.7369], ["O", "4i", 0.0572, 0, 0.3624], ["O", "4i", 0.1409, 0, 0.0265], ["O", "4i", 0.2631, 0, 0.6418], ["O", "4i", 0.3575, 0, 0.2964]], "relaxed_in": "r²SCAN", "starting_structure": "a calculated one from the Materials Project"}, "ground_state": {"method": "r²SCAN", "program": "dft", "energy_above_hull_meV_per_atom": 0, "magnetic_order": "none"}, "notes_on_the_results": {"notes": ["No barrier is given for interstitial O, since the search in the learned potential failed to reach the saddle of a hop that may decide the barrier, and a second search, in PET-OMat, gave no sound path either. So DFT had no sound path to calculate. The search ran in the learned potential PET-MAD, in a supercell of 72 atoms that repeats every 9.3 Å, with the crystal's lattice held. The interstitial and its saddles were then relaxed again in a cell of 288 atoms (14.8 Å), whose energies are given. The potential has no notion of charge. The interstitial can rest in several forms. Form A is at (0.95, 0.13, 0.03), with 1 Nb at 1.91 Å and 1 O at 1.46 Å. Form B, which is 0.08 eV higher, is a pair of O atoms 1.49 Å apart that share one O2 site. Form C, which is 0.09 eV higher, is at (0.03, 0.27, 0.30), with 1 Nb at 1.95 Å and 1 O at 1.48 Å. Form D, which is 0.50 eV higher, is at (0.07, 0.50, 0.64), with 2 Nb at 2.06 Å and 1 O at 1.50 Å. Energies are counted from the interstitial's lowest form. The interstitial's lowest hops are one from form A to form B, in which the interstitial only turns in place, 2 atoms moving by 0.79 and 0.77 Å, with its saddle at 0.08 eV; one from form C to form C, in which 2 atoms move together, by 1.11 and 1.11 Å, at 0.12 eV; one from form B to form B, in which 3 atoms move together, by 3.30, 0.77 and 0.77 Å, at 1.32 eV in the smaller cell; one from form A to form C, in which 2 atoms move together, by 2.76 and 1.11 Å, at 1.83 eV in the smaller cell; one from form C to form C, in which 2 atoms move together, by 2.87 and 1.11 Å, at 2.59 eV in the smaller cell. A saddle that is given only for the smaller cell couldn't be followed into the larger. Of 40 candidate hops, 5 were followed to a saddle. As the potential relaxes them, without DFT, the hops that it followed to a saddle cross the crystal along b at 1.32 eV, which is at best an upper limit. That figure doesn't count as a value. Halfway along, and roughly relaxed by the potential in the smaller cell, 2 hops whose saddles weren't reached lie at 0.39 eV and 1.11 eV. The search broke down there, so that is no result. Their bands had their highest images at 20.74 eV and 12.27 eV when given up, which is no result either. The search was then repeated with PET-OMat as the potential. As the potential relaxes them, without DFT, the hops that it followed to a saddle cross the crystal along b at 0.53 eV, which fails a check and may be far off. That figure doesn't count as a value. Halfway along, and roughly relaxed by the potential in the smaller cell, 2 hops whose saddles weren't reached lie at 0.02 eV (though its saddle is probably over 0.09) and 0.73 eV. The search broke down there, so that is no result. One of their bands had its highest image at 1.37 eV when given up, which is no result either. Every barrier, place, length and energy here, but the perfect crystal's, comes from structures that the learned potential relaxed and DFT didn't. Fixed settings of the search for hops, unless a run says otherwise: BFGS relaxes the defect's forms to 0.015 eV/Å or for 150 steps, whichever comes first. A band starts with 5 to 9 images between its ends, and has springs of 1 eV/Å² and the improved tangent. FIRE moves it to 0.3 eV/Å or for 25 steps, and then, with its top image climbing and looser limits for the others, to 0.04 eV/Å or for 80 steps. A band that passes a resting place is split there. A top image that hasn't settled is then moved on its own, by BFGS. A hop is given up if its ends relax to other places, if over 0.12 eV/Å is left on its top image, or if an atom jumps over 2.2 Å between images. In a larger cell BFGS relaxes each form and saddle to 0.01 eV/Å or for 110 steps, with a saddle kept from moving along its band. Any band still running 120 minutes into the search is stopped, and so is any relaxation at 180 minutes. Within one search, any second potential only recalculates the energies, with no atom moved, and its figures aren't given here.", "In hindsight, the atoms don't move in step in the hop whose moves are 2.87 and 1.11 Å, though they're said to move together. At the top of its path, at least one of them has under a third of the fastest one's pace, for the length of its move."]}, "run_times": {"this_calculation": ["The learned potential PET-MAD, relaxations and nudged elastic bands for an interstitial's hops (73 atoms, at least 5 paths, minima and saddles relaxed again with 289 atoms): 83 min on 16 vCPUs (AMD EPYC).", "The learned potential PET-OMat, relaxations and nudged elastic bands for an interstitial's hops (73 atoms, at least 21 paths, minima and saddles relaxed again with 289 atoms): 93 min on 16 vCPUs (AMD EPYC).", "Together these used 47 vCPU-hours."]}}